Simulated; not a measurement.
{"series": "The Al adatom on Cu2Al3 (D513)", "what_changes": "the face", "about": "These values are gathered from the members' own records, and the series may have further members that aren't given here. A pair of members is compared in the methods that have both. The methods disagree on it if two put it in opposite orders, each by more than any stated margin, and it's otherwise too close to tell if one is within that margin. Signs are counted likewise. A percentage is null where the mean size is within the margin. Agreement between methods doesn't show that they're right.", "quantities": [{"quantity": "its migration barrier in the easiest direction, in eV", "methods_and_checks": ["Plane-wave DFT, on the structures of each member's meta-GGA, which began from a learned potential's search. PBEsol and RPBE are single points. A migration barrier is the highest saddle of the lowest route found on which the defect advances without end, over the lowest form that has the same atoms, which needn't lie on that route. The faces are bare and relaxed, and are ideal cuts unless a note says otherwise. A plane's energy here is the mean of an ideal cut's two sides, so a single face of another plane can be lower. This method missed its lab check. The main method differed from 11 measured barriers of a metal's own adatom, on faces of Al, Cu, Ir, Rh and W, by 22% on average (9 too high), and gave no value for 1 more. Our limit for passing is 20%. Vacancies, formation energies and compounds' faces are unchecked."], "members": [{"member": "(0001)", "note": "Its cell has 90 sites. We chose this cut among ideal ones. In r²SCAN the Al adatom on (0001) forms for under 0.15 eV, so in equilibrium this face wouldn't stay as it was cut. In r²SCAN the Cu adatom on (0001) forms for under 0.15 eV, so in equilibrium this face wouldn't stay as it was cut.", "r²SCAN": 0.99, "PBEsol": 0.88, "RPBE": 0.78}, {"member": "(0001), in a rearranged cut", "note": "Its cell has 90 sites. Its face's top atoms have shifted, to a form that DFT puts under the ideal cut. In r²SCAN the Al adatom on (0001) forms for under 0.15 eV, so in equilibrium this face wouldn't stay in this form. In r²SCAN the Cu adatom on (0001) forms for under 0.15 eV, so in equilibrium this face wouldn't stay in this form.", "r²SCAN": 0.87, "PBEsol": 0.8, "RPBE": 0.72}, {"member": "(10-10)", "note": "Its cell has 84 sites. In r²SCAN the Al adatom on (10-10) forms for under 0.15 eV, so in equilibrium this face wouldn't stay as it was cut. In r²SCAN the Cu vacancy on (10-10) forms for under 0.15 eV, so in equilibrium this face wouldn't stay as it was cut.", "r²SCAN": 0.69, "PBEsol": 0.7, "RPBE": 0.5}, {"member": "(11-20)", "note": "Its cell has 100 sites. In r²SCAN the Al adatom on (11-20) forms for under 0.15 eV, so in equilibrium this face wouldn't stay as it was cut. In r²SCAN the Cu adatom on (11-20) forms for under 0.15 eV, so in equilibrium this face wouldn't stay as it was cut.", "r²SCAN": 0.62, "PBEsol": 0.47, "RPBE": 0.45}], "agreement": {"margin": 0.05, "all methods": {"on_each_member's_sign": {"agree": 4, "disagree": 0}, "on_each_pair's_order": {"agree": 5, "disagree": 0, "too_close_to_tell": 1}}, "PBEsol against r²SCAN": {"on_each_member's_sign": {"agree": 4, "disagree": 0}, "on_each_pair's_order": {"agree": 6, "disagree": 0}, "mean_difference": -0.08, "mean_absolute_difference_as_percent_of_the_mean_size": 10.7, "mean_absolute_difference_in_changes_between_members_as_percent_of_their_mean_size": 40.3}, "RPBE against r²SCAN": {"on_each_member's_sign": {"agree": 4, "disagree": 0}, "on_each_pair's_order": {"agree": 5, "disagree": 0, "too_close_to_tell": 1}, "mean_difference": -0.18, "mean_absolute_difference_as_percent_of_the_mean_size": 22.7, "mean_absolute_difference_in_changes_between_members_as_percent_of_their_mean_size": 15.5}}}]}